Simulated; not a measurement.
{"formula": "Li2AgBi3Se6", "space_group": "C2/m", "property": "relaxed structure and formation energy", "method": {"name": "r²SCAN", "program": "dft", "known_error": "On compounds other than oxides and halides in our tests, it missed measured formation enthalpies by 0.06 eV per atom and volumes by 1.6% on average. Its competing phases and elements may have used any of our builds. Put on one zero, their energies agreed within 0.13 meV per atom in nine of ten, but about one magnetic run in fifty ended in another state."}, "notes": ["A learned potential took the relaxation's first steps, and DFT finished it. No distortion of lower symmetry was looked for, except any that an order of spins or orbitals brings, so the crystal may be unstable against one.", "The values with spin–orbit coupling rest on a further run, with no atom moved. All the others leave it out. In our tests on four compounds of Pb, formation energies lay 0.12 eV per atom below measured enthalpies on average without the coupling, and 0.03 below with it.", "The hull is built from a list of measured and predicted phases of these elements, in the same method. Most of those were relaxed by a learned potential and then loosely by DFT, which in a few left the potential's cell as it was.", "In our tests the cohesive energies of 22 transition metals missed by 0.4 eV per atom on average, and a compound carries its elements' errors in proportion.", "Without spin–orbit coupling, which lowers free atoms of Tl, Pb, Bi and Po, the cohesive energy is too high.", "A label such as Bi1 counts that element's sites, in the structure's order.", "The formation energy is relative to bcc Li, fcc Ag, rhombohedral Bi and trigonal Se.", "Our list of phases has no other structure of this formula, so none was compared.", "r²SCAN puts Cu's and Ag's filled d levels too high, so such a compound's gap is typically 0.6 to 1.1 eV too narrow, and can close.", "With spin–orbit coupling a gap in r²SCAN is usually too narrow, so it needn't be nearer the real one than the gap without."], "structure": {"cell": {"a": 17.895, "b": 4.133, "c": 8.149, "beta": 102.08}, "sites": [["Li", "4i", 0.3341, 0, 0.6678], ["Ag", "2a", 0, 0, 0], ["Bi", "2c", 0, 0, 0.5], ["Bi", "4i", 0.3326, 0, 0.1662], ["Se", "4i", 0.1673, 0, 0.0952], ["Se", "4i", 0.169, 0, 0.5792], ["Se", "4i", 0.4951, 0, 0.7562]], "relaxed_in": "r²SCAN", "before_relaxation": {"source": "a calculated one from the Alexandria database", "space_group": "C2/m", "cell": {"a": 17.949, "b": 4.156, "c": 8.17, "beta": 101.83}, "sites": [["Li", "4i", 0.3326, 0, 0.6651], ["Ag", "2a", 0, 0, 0], ["Bi", "2c", 0, 0, 0.5], ["Bi", "4i", 0.3329, 0, 0.1656], ["Se", "4i", 0.167, 0, 0.0964], ["Se", "4i", 0.1693, 0, 0.5783], ["Se", "4i", 0.4945, 0, 0.757]]}}, "values": {"formation_energy_eV_per_atom": -0.653, "energy_above_hull_meV_per_atom": 0, "cohesive_energy_eV_per_atom": 2.99, "band_gap_eV": 0.81, "gap_is_direct": false, "least_direct_gap_eV": 1.27, "density_g_per_cm3": 6.89, "volume_Å3_per_atom": 24.55, "magnetic_order": "none", "formation_energy_with_spin_orbit_eV_per_atom": -0.581, "band_gap_with_spin_orbit_eV": 0.36, "least_direct_gap_with_spin_orbit_eV": 0.76, "dimensions_of_bonding": 3, "is_polar": false, "nearest_neighbours_Å": {"Li–Se": 2.82, "Ag–Se": 2.85, "Bi–Se": 2.89}, "neighbours": {"Li": "6 Se at 2.82 to 2.89 Å [LiSe₆ octahedron, angles 87 to 94°]", "Ag": "6 Se (4 at 2.85 and 2 at 2.93 Å) [AgSe₆ octahedron, angles 86 to 94°]", "Bi1 and Bi2": "6 Se at 2.89 to 3.02 Å [BiSe₆ octahedron]", "Se1": "2 Li at 2.83 Å, 3 Bi (1 at 2.89 and 2 at 2.97 Å) and 1 Ag at 2.93 Å", "Se2": "3 Li (2 at 2.88 and 1 at 2.89 Å) and 3 Bi (2 at 2.93 and 1 at 2.96 Å)", "Se3": "1 Li at 2.82 Å, 2 Ag at 2.85 Å and 3 Bi (2 at 2.95 and 1 at 3.02 Å)"}, "lowest_mixture_of_other_formulas": [{"formula": "LiBiSe2", "space_group": "R-3m", "share_of_atoms": 0.5, "formation_energy_eV_per_atom": -0.82, "structure_is_by_analogy": true}, {"formula": "LiAg2Bi3Se6", "space_group": "C2/m", "share_of_atoms": 0.5, "formation_energy_eV_per_atom": -0.487, "structure_is_from": "Alexandria"}], "energy_above_that_mixture_meV_per_atom": 0}, "notes_on_the_results": {"notes": ["Through its 6 Se, Li shares edges with 4 Li, 2 Ag and 6 Bi, and corners with 6 Bi. Through its 6 Se, Ag shares edges with 4 Li, 2 Ag and 6 Bi, and corners with 6 Bi. Through its 6 Se, Bi1 shares edges with 4 Li, 2 Ag and 6 Bi, and corners with 2 Li and 4 Ag. Through its 6 Se, Bi2 shares edges with 4 Li, 2 Ag and 6 Bi, and corners with 5 Li and 1 Ag.", "The relaxed crystal is itself among the listed phases, one from Alexandria.", "No moments survive from a start with parallel spins.", "The band gap is indirect, from a point near k = (0.83, 0.2, −0.5) to the zone-boundary point k = (1, 0, −0.5). The least direct gap lies at the zone-boundary point k = (1, 0, −0.5). Here k is in the reciprocal axes of the conventional cell."]}, "run_times": {"relaxation_and_ground_state": ["The learned potential PET-MAD, first guess at the structure, which DFT may not use (12 atoms): 20 s on 4 vCPUs (Intel Xeon).", "r²SCAN single point, 3 runs (12 atoms): from 21 s (25 k-points) to 33 s (150 k-points) on 4 vCPUs (Intel Xeon), summing to 80 s.", "r²SCAN relaxation (12 atoms, 36 k-points, 5 steps): 32 s on 4 vCPUs (Intel Xeon).", "r²SCAN single point with band energies (12 atoms, 36 k-points, bands at 87 k-points): 18 s on 16 vCPUs (Intel Xeon).", "r²SCAN single point with band energies (12 atoms, 36 k-points, bands at 44 k-points): 17 s on 4 vCPUs (AMD EPYC).", "r²SCAN+SOC single point with band energies, 2 runs (12 atoms, 25 k-points): 7 s (bands at 11 k-points) and 22 s (with a search for the band edges over many further k-points) on 16 vCPUs.", "Together these used 22 vCPU-minutes."]}}